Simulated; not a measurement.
{"formula": "Ni2InSbO6", "space_group": "R3", "property": "surface energy and band edges", "of": {"face": "(0 0 0 1)", "terminations": ["In, with 3 O at 0.87 Å beneath it as cut", "Ni, with 3 O at 0.92 Å and Sb at 1.84 Å beneath it as cut"]}, "method": {"name": "r²SCAN+U (U = 2.4 eV on Ni) on a slab", "program": "dft"}, "notes": ["The cut breaks 12.7 In–O (2.26 Å) and 12.7 Ni–O (2.14 Å) bonds per nm², for the two new faces together.", "The slab's two sides differ, so its energy and stress are their means, and any pair of numbers is in the order of the terminations.", "With a U, the d or f electrons at a face may have several states, and no other was sought.", "The slab is bare and stoichiometric. A learned potential (PET-OMat) chose its cut.", "The values leave out spin–orbit coupling.", "The remaining notes are on the crystal's structure and ground state.", "In our tests on oxides of divalent Mn or Ni, the gap in r²SCAN with a U was mostly too narrow, by up to 1.8 eV.", "r²SCAN+U can choose the wrong magnetic order, or give one to a crystal that really has none."], "caution": "Some of these results are doubtful; see the notes after them.", "values": {"mean_surface_energy_J_per_m2": null, "ionisation_energy_eV": null, "electron_affinity_eV": null}, "structure": {"cell": {"a": 5.228, "c": 14.066}, "sites": [["Ni", "3a", 0, 0, 0], ["Ni", "3a", 0, 0, 0.4946], ["In", "3a", 0, 0, 0.2064], ["Sb", "3a", 0, 0, 0.6972], ["O", "9b", 0.0137, 0.7162, 0.6015], ["O", "9b", 0.0254, 0.3469, 0.7625]], "relaxed_in": "r²SCAN+U (U = 2.4 eV on Ni)", "starting_structure": "a calculated one from the Materials Project", "slab": {"atoms": 50, "thickness_A": 23.4, "surface_cell": {"a": 5.23, "b": 5.23, "gamma": 120.0}}}, "ground_state": {"method": "r²SCAN+U", "program": "dft", "energy_above_hull_meV_per_atom": 3, "magnetic_order": "ferrimagnetic"}, "notes_on_the_results": {"notes": ["As cut, the slab has an electric field inside, from a polar cut or from charge that passes between its sides, and it wasn't relaxed. Another termination of this face needn't have one. Such a field tilts a slab's levels, and makes its energy depend on its thickness. So its figures are unreliable, and none is given as a value.", "The remaining notes are on the crystal's structure and ground state.", "Its opposed Ni moments are equal, as in an antiferromagnet, and it counts as ferrimagnetic only because no symmetry relates their sites."], "on_the_method": {"known_error": "None applies, since it gives no value."}}, "run_times": {"this_property": ["The learned potential PET-OMat, first guess at the structure, which DFT may not use (10 atoms): 8 s on 4 vCPUs (Intel Xeon).", "The learned potential PET-OMat, screening and relaxations of candidate slabs, 6 runs (at most 96 atoms): from 41 s (1 face) to 3.6 min (14 faces) on 16 vCPUs (AMD EPYC), summing to 11 min.", "r²SCAN+U single point, 26 runs (spin-polarised): from 18 s (10 atoms, 312 k-points) to 27 min (90 atoms, 55 k-points, cell with vacuum) on 16 vCPUs (AMD EPYC), summing to 2.2 h.", "r²SCAN+U single point, 6 runs (10 atoms, spin-polarised): from 27 s (112 k-points) to 33 s (132 k-points) on 4 vCPUs (AMD EPYC), summing to 3.0 min.", "r²SCAN+U relaxation in a fixed cell, 2 runs (spin-polarised, cell with vacuum): 63 s (40 atoms, 9 k-points, 6 steps) and 2.1 min (60 atoms, 12 k-points, 5 steps) on 16 vCPUs (AMD EPYC).", "r²SCAN+U single point with band energies (60 atoms, 24 k-points, bands at 29 k-points, spin-polarised, cell with vacuum): 4.5 min on 16 vCPUs (AMD EPYC).", "r²SCAN+U single point with band energies (10 atoms, 4×4×4 k-mesh, bands at 1 k-point, spin-polarised): 10 s on 4 vCPUs (AMD EPYC).", "HSE06 single point with band energies (10 atoms, 4×4×4 k-mesh, bands at 2 k-points, spin-polarised): 43 s on 16 vCPUs (Intel Xeon).", "HSE06 single point (40 atoms, 9 k-points, spin-polarised, cell with vacuum): 2.8 min on 16 vCPUs (AMD EPYC).", "Together these used 41 vCPU-hours.", "These runs were for 7 cuts of its faces together."]}}